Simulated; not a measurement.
{"formula": "La2ScRhO6", "space_group": "P2_1/c", "property": "Seebeck coefficient against doping and temperature", "of": {"carriers": "electrons"}, "method": {"name": "Boltzmann equation at a constant relaxation time, on HSE06's bands with spin–orbit coupling, as our own script fitted them to its levels and r²SCAN's", "program": "The DFT code and BoltzTraP2 26.3.1", "known_error": "In our only tests with gaps over 1 eV in r²SCAN, on three oxides and TiCoSb, whose gaps reach 2.2 eV, it fell short of all 14 measured coefficients, typically by a third."}, "notes": ["BoltzTraP2 interpolated the bands from 278 k-points that symmetry leaves distinct, and misses further points near the edges by about 1 meV.", "Each mass is that of one parabolic band with as many electrons and the same conductivity or Seebeck coefficient.", "The values without an axis are for grains of all orientations side by side. In so low a symmetry the axes are the conductivity's principal ones, which are found anew at each doping and temperature.", "While one sign of carrier conducts, the coefficient depends on how the relaxation time changes with energy, and not on its length. The second set of values has scattering in proportion to the density of states, which in doped crystals missed measurements by more, nearly always falling short, and sometimes had the wrong sign.", "Doping only moves the Fermi level in the static crystal's bands, which is crude at 10²¹ per cm³. Phonon drag and polarons are left out, and whether the crystal can be so doped or so heated isn't calculated.", "The remaining notes are on the crystal's structure and ground state.", "In our tests on compounds of Rh, Ir, Pd, Pt or Au with oxygen or a halogen, the gap in r²SCAN was typically 30 to 50% narrower than HSE06's, which may itself be too wide."], "caution": "Some of these results are doubtful; see the notes after them.", "structure": {"cell": {"a": 5.618, "b": 5.716, "c": 9.741, "beta": 124.95}, "sites": [["La", "4e", 0.2611, 0.0455, 0.7507], ["Sc", "2a", 0, 0, 0], ["Rh", "2d", 0.5, 0, 0.5], ["O", "4e", 0.1636, 0.0239, 0.2518], ["O", "4e", 0.255, 0.7062, 0.0472], ["O", "4e", 0.3422, 0.2083, 0.0461]], "relaxed_in": "r²SCAN", "starting_structure": "a guess, made by putting other elements into another crystal's structure, and relaxing or resizing it with learned potentials"}, "values": {"net_doping_per_cm3": [1e+18, 1e+19, 1e+20, 1e+21], "seebeck_coefficient_microvolt_per_K": {"300 K": [-610, -415, -242, -102], "600 K": [-734, -536, -341, -158], "900 K": [-782, -583, -386, -193]}, "seebeck_coefficient_with_scattering_by_density_of_states_microvolt_per_K": {"300 K": [-471, -278, -120, -63], "600 K": [-626, -429, -243, -108], "900 K": [-705, -507, -313, -143]}, "seebeck_coefficient_by_axis_microvolt_per_K": {"best conducting": {"300 K": [-592, -397, -221, -86], "600 K": [-710, -512, -318, -140], "900 K": [-761, -563, -366, -176]}, "second": {"300 K": [-629, -435, -264, -115], "600 K": [-754, -556, -360, -171], "900 K": [-796, -598, -400, -204]}, "third": {"300 K": [-633, -438, -264, -113], "600 K": [-753, -555, -358, -170], "900 K": [-795, -596, -398, -203]}}, "conductivity_over_relaxation_time_1e18_per_ohm_m_s": {"300 K": [0.024, 0.24, 2.4, 22], "600 K": [0.022, 0.22, 2.2, 21], "900 K": [0.02, 0.2, 1.9, 18]}, "conductivity_over_relaxation_time_by_axis_1e18_per_ohm_m_s": {"best conducting": {"300 K": [0.039, 0.39, 3.7, 29], "600 K": [0.03, 0.3, 2.9, 25], "900 K": [0.024, 0.24, 2.4, 21]}, "second": {"300 K": [0.017, 0.17, 1.7, 20], "600 K": [0.018, 0.18, 1.8, 19], "900 K": [0.018, 0.18, 1.8, 18]}, "third": {"300 K": [0.016, 0.16, 1.7, 19], "600 K": [0.018, 0.18, 1.8, 18], "900 K": [0.017, 0.17, 1.7, 17]}}, "fermi_level_above_the_conduction_band_bottom_eV": {"300 K": [-0.1, -0.04, 0.03, 0.13], "600 K": [-0.28, -0.16, -0.04, 0.11], "900 K": [-0.49, -0.31, -0.13, 0.07]}, "conductivity_mass_in_electron_masses": {"300 K": [1.2, 1.2, 1.2, 1.3], "600 K": [1.3, 1.3, 1.3, 1.4], "900 K": [1.4, 1.4, 1.4, 1.5]}, "seebeck_mass_in_electron_masses": {"300 K": [2.5, 2.5, 2.9, 3.7], "600 K": [3.2, 3.2, 3.3, 3.3], "900 K": [3.1, 3.1, 3.1, 3.0]}, "highest_power_factor_over_relaxation_time_1e10_W_per_m_K2_s": {"300 K": 24, "600 K": 51, "900 K": 69}, "doping_at_that_power_factor_per_cm3": {"300 K": 7e+20, "600 K": 1e+21, "900 K": 1e+21}, "seebeck_coefficient_at_that_power_factor_microvolt_per_K": {"300 K": -123, "600 K": -161, "900 K": -193}, "gap_of_these_bands_eV": 3.55}, "ground_state": {"method": "r²SCAN", "program": "dft", "energy_above_hull_meV_per_atom": 0, "magnetic_order": "none"}, "notes_on_the_results": {"notes": ["The bands are r²SCAN's, corrected by a fit to HSE06's own levels at 38 k-points. Near the edges the fit misses a point that is left out of it by about 3 meV, on average.", "The bands have a gap of 3.55 eV, against a gap of 2.06 eV in r²SCAN with spin–orbit coupling. HSE06 places f bands only roughly, so these results would be unreliable if the narrow f bands of La lay near a band edge, which this calculation doesn't tell.", "Within 0.3 eV of their bottom, the conduction bands have minima at Γ (one valley), at Γ (one valley, 0.11 eV higher), at the zone-boundary point k = (0, 0, 0.5) (one valley, 0.11 eV higher), at the zone-boundary point k = (0.5, 0.5, −0.5) (one valley, 0.12 eV higher) and further off at other points. Here k is in the reciprocal axes of the conventional cell. Valleys with a barrier of under 15 meV between them count as one.", "The highest power factor is sought among the dopings of 10¹⁷ to 10²¹ per cm³ that give the coefficient the carriers' own sign, and leave the Fermi level within 0.5 eV of the gap. At 900 K it is still rising at one of those limits."]}, "run_times": {"this_property": ["r²SCAN+SOC single point with band energies, 8 runs (20 atoms, 36 k-points): from 17 s (bands at 8 k-points) to 47 s (bands at 65 k-points) on 16 vCPUs (AMD EPYC), summing to 4.0 min.", "Gaussian-process model of a hybrid's correction to the bands, 3 runs: 3 s each on 4 vCPUs (Intel Xeon), summing to 9 s.", "HSE06+SOC single point with band energies, 3 runs (20 atoms, 18 k-points, light settings): from 64 s (bands at 9 k-points) to 93 s (bands at 12 k-points) on 32 vCPUs (AMD EPYC), summing to 3.8 min.", "BoltzTraP2, band interpolation and Boltzmann transport (20 atoms, 10 bands, 278 irreducible k-points): 7 s on 4 vCPUs (Intel Xeon).", "BoltzTraP2, band interpolation and search for valleys (20 atoms, 10 bands, 278 irreducible k-points): 3 s on 4 vCPUs (Intel Xeon).", "Together these used 3.1 vCPU-hours."]}}